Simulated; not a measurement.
{"formula": "Ba2SrIn2Sb4", "space_group": "C2/m", "property": "orbital make-up of the electronic states", "method": {"name": "r²SCAN+rVV10, with Löwdin's projections of the states", "program": "our DFT code", "known_error": "In our tests on 61 crystals, our DFT code and VASP agreed within 0.05 eV on a centre and 1 point on a share nine times in ten, but another choice of orbitals often changes a share by 10 to 60% of itself, and typically moves a centre by 0.1 eV, or by 0.3 for an early metal's d and 0.7 for a metal's p."}, "notes": ["Our DFT code projects the states on free atoms' orbitals, made orthogonal by Löwdin's method, and our own script averages over energy, so counts and shares are approximate.", "A shell's centre is the mean energy of the middle 80% of its filled states, over all its element's atoms, and its marks are the means around their 10% and 90% points. Its count includes its share of the bonds, so a formally empty shell has one too.", "Energies are from the Fermi level, and states are counted down to −17 eV. A shell may have gaps between its marks, so its centre is a mean and needn't be a level. Weight in a distant band can pull a mark far out, and the centre too.", "Densities of states are of both spins, and are converged to about 5%, except beside narrow peaks and in dips. Those at the Fermi level are averaged over about 0.1 eV, so beside a steep edge they take in its tail.", "The rest of the states lies in shells that aren't named, such as most elements' outer s, or in no orbital, as between the atoms. Most metals' empty p shells aren't projected on, so their neighbours' counts and shares take in part of that weight.", "The empty d shells of Ba and Sr are projected on for the shares, and not for the counts.", "The d shells of Ba and Sr are wide enough to take in part of the neighbours' states, so their weight at the Fermi level can be too high.", "These states are calculated without spin–orbit coupling, which would split Ba 5p, In 5p and Sb 5p."], "structure": {"cell": {"a": 17.344, "b": 4.67, "c": 8.231, "beta": 108.44}, "sites": [["Ba", "4i", 0.1276, 0, 0.5574], ["Sr", "2a", 0, 0, 0], ["In", "4i", 0.3338, 0, 0.0125], ["Sb", "4i", 0.2131, 0, 0.2086], ["Sb", "4i", 0.4825, 0, 0.2788]], "relaxed_in": "r²SCAN+rVV10", "starting_structure": "a calculated one from the Alexandria database"}, "values": {"filled_shells": {"Ba 5p": {"electrons_per_atom": 6.0, "centre_eV": -14.1, "lower_mark_eV": -14.3, "upper_mark_eV": -13.9}, "In 5s": {"electrons_per_atom": 1.2, "centre_eV": -6.19, "lower_mark_eV": -10.2, "upper_mark_eV": -3.4}, "In 5p": {"electrons_per_atom": 1.9, "centre_eV": null, "lower_mark_eV": null, "upper_mark_eV": -1.7}, "Sb 5s": {"electrons_per_atom": 1.7, "centre_eV": -8.98, "lower_mark_eV": -10.2, "upper_mark_eV": -5.4}, "Sb 5p": {"electrons_per_atom": 4.2, "centre_eV": -2.15, "lower_mark_eV": -4.7, "upper_mark_eV": -0.8}}, "states_at_the_fermi_level_per_eV_per_atom": 0.095, "mean_states_per_eV_per_atom_in_ranges_from_the_fermi_level": {"−1.5 to 0 eV": 0.44, "−0.3 to 0 eV": 0.13, "0 to 0.3 eV": 0.11, "0 to 1.5 eV": 0.38}, "shares_at_the_fermi_level_percent": {"Sb 5p": 46, "In 5s": 19, "In 5p": 11, "Ba 5d": 11, "Sb 5s": 4, "Sr 4d": 3, "the rest": 7}, "states_at_the_fermi_level_per_eV_per_atom_of_its_element": {"Ba 5d": 0.045, "Sr 4d": 0.022, "In 5s": 0.081, "In 5p": 0.048, "Sb 5s": 0.008, "Sb 5p": 0.099}}, "ground_state": {"method": "r²SCAN+rVV10", "program": "our DFT code", "energy_above_hull_meV_per_atom": 10, "magnetic_order": "none"}, "notes_on_the_results": {"notes": ["Part of In 5p lies far down, among the s bands, which pull its lower mark down to −9.6 eV, and can pull its centre too, which comes out at −4.27 eV, so neither is given as a value.", "Within 1.5 eV of the Fermi level the density of states, per eV and atom and averaged over about 0.1 eV, is highest (0.80) at the lower end of that range. Within 1.5 eV of the Fermi level it is lowest (0.082) at −0.05 eV."]}, "run_times": {"this_property": ["Our DFT code, r²SCAN+rVV10 single point with density of states, 2 runs (9 atoms, 320 k-points, 2,025-point k-mesh for the density of states): 89 s to 1.7 min each on 16 vCPUs (AMD EPYC).", "Of these, the runs added for the analysis of the shells (methods run: r²SCAN+rVV10) used 27 vCPU-minutes.", "Of these, the runs added for the analysis of the Fermi level (methods run: r²SCAN+rVV10) used 24 vCPU-minutes.", "A calculation may also rest on runs that weren't added for it."]}}